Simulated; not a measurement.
{"formula": "Sr2RuO4", "space_group": "I4_1/acd", "property": "band gap", "method": {"name": "HSE06, without phonons or spin–orbit coupling", "program": "dft", "known_error": "In our one test on a magnet of a 4d or 5d metal HSE06's gap was about 2 eV wider than the measured one, and in 44 magnetic insulators of 3d metals it missed by 0.7 eV on average."}, "notes": ["Whether the gap is direct is judged in the zone of the magnetic cell, which is twice as large as the crystal's primitive cell and folds its bands.", "The remaining notes are on the crystal's structure and ground state.", "Without a U, r²SCAN can turn an insulating oxide or halide with moments into a metal.", "r²SCAN can give a metal moments that are too large, or that the real one lacks, and can choose the wrong order."], "caution": "Some of these results are doubtful; see the notes after them.", "structure": {"origin_choice": 2, "cell": {"a": 5.468, "c": 25.71}, "sites": [["Sr", "16d", 0, 0.25, 0.051], ["Ru", "8a", 0, 0.25, 0.375], ["O", "16d", 0, 0.25, 0.2947], ["O", "16f", 0.2168, 0.4668, 0.125]], "relaxed_in": "r²SCAN", "starting_structure": "a calculated one from the Alexandria database"}, "values": {"band_gap_eV": 0.68, "gap_type": "indirect", "least_direct_gap_eV": 1.11}, "ground_state": {"method": "r²SCAN", "program": "dft", "energy_above_hull_meV_per_atom": 0, "band_gap_eV": 0.0, "magnetic_order": "antiferromagnetic", "kind_of_order_is_decided_in_this_method": false}, "notes_on_the_results": {"notes": ["HSE06's state is the lower of two that were found with the d or f orbitals filled differently, by 4 meV per atom.", "HSE06 can hold up moments and open a false gap in a compound of a 4d or 5d metal that is really a metal, as many ruthenates and molybdates are.", "The structure was relaxed as a metal's, since r²SCAN leaves it no gap.", "The remaining notes are on the crystal's structure and ground state.", "The magnetic order is undecided, since the lowest states are too close to rank with confidence.", "The ground state leaves out spin–orbit coupling, which is strong on Ru, and can change or remove the moments, and with them the order and any gap."]}, "run_times": {"this_property": ["HSE06 single point with band energies, 2 runs (56 atoms, 9 k-points, bands at 13 k-points, spin-polarised): 2.6 to 3.6 min each on 32 vCPUs (AMD EPYC).", "PBEsol+U single point, 4 runs (56 atoms, 9 k-points, spin-polarised): 53 s to 2.3 min each on 4 vCPUs (AMD EPYC), summing to 5.4 min.", "PBEsol+U single point, 2 runs (56 atoms, 9 k-points, spin-polarised): 93 s to 3.4 min each on 16 vCPUs (AMD EPYC).", "PBEsol+U search for the lowest filling of the orbitals (56 atoms, 9 k-points, spin-polarised, light settings): 35 min on 16 vCPUs (AMD EPYC).", "PBEsol+U single point (56 atoms, 9 k-points, spin-polarised): 44 s on 4 vCPUs (AMD EPYC).", "Together these used 14 vCPU-hours."]}}